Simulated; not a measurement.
{"formula": "ZrI2", "space_group": "P2_1/m", "property": "one free layer's structure and bands, and the energy to peel it off the crystal", "method": {"name": "r²SCAN+rVV10, with HSE06 for the gap that is marked so", "program": "dft", "known_error": "In our tests its exfoliation energies lay within the wide scatter of measurements for three crystals and 35% under the one measurement for a fourth, the gaps of 11 monolayers were on average a fifth narrower than tunnelling spectra give on a substrate (which itself narrows them), and the ionisation energies of three dichalcogenides were within 0.15 eV of the usual values on a substrate, so that with the narrow gaps their affinities came out 0.4 to 0.6 eV too large, while wide-gap BN's ionisation energy was 1.5 eV too small. Those tests were all without HSE06."}, "notes": ["X lies along the layer's a, and Y along its b.", "Here k is in the reciprocal vectors of the layer's cell.", "The layer's other figures leave out spin–orbit coupling.", "The shortest contact between the crystal's layers is I–I.", "The layer was relaxed with about 14 Å of vacuum between its images, keeping its symmetry, and wasn't tested for distortions or unstable vibrations. Its cell is converged to about 0.3% by its stress, with any steps made between relaxations in fixed cells.", "The space group and the ground state are the bulk crystal's, as are the sizes of the errors in the later notes, though their warnings about the method hold for the layer too."], "caution": "Some of these results are doubtful; see the notes after them.", "values": {"exfoliation_energy_meV_per_Å2": 15.5, "exfoliation_energy_meV_per_atom": 66, "layer_band_gap_eV": 0.53, "layer_gap_is_direct": false, "layer_least_direct_gap_eV": 0.63, "layer_valence_top_at": "a point 0.4 of the way from Γ to X", "layer_conduction_bottom_at": "a point near k = (0.14, 0.5)", "layer_band_gap_hse06_eV": 0.85, "layer_band_gap_with_spin_orbit_eV": 0.53, "layer_ionisation_energy_eV": 4.33, "layer_electron_affinity_eV": 3.8, "layer_magnetic_order": "none", "layer_thickness_between_outermost_nuclei_Å": 4.4, "layer_strain_when_freed_percent": 0.0, "layer_spacing_in_the_crystal_Å": 7.5, "shortest_contact_between_layers_Å": 4.11}, "structure": {"free_layer": {"layer_group_in_its_standard_setting": "p2_1/m11", "cell": {"a": 3.75, "b": 6.863, "gamma": 90.0}, "columns": ["element", "x", "y", "height_Å"], "atoms": [["Zr", 0.75, 0.187, -0.047], ["Zr", 0.25, 0.813, 0.047], ["I", 0.25, 0.082, -2.201], ["I", 0.75, 0.5791, -1.638], ["I", 0.25, 0.4209, 1.638], ["I", 0.75, 0.918, 2.201]], "relaxed_in": "r²SCAN+rVV10"}, "bulk_crystal": {"cell": {"a": 6.863, "b": 3.75, "c": 15.07, "beta": 95.69}, "sites": [["Zr", "2e", 0.1866, 0.25, 0.497], ["Zr", "2e", 0.6877, 0.25, 0.0034], ["I", "2e", 0.1032, 0.25, 0.1092], ["I", "2e", 0.3877, 0.25, 0.8533], ["I", "2e", 0.5547, 0.25, 0.3908], ["I", "2e", 0.9494, 0.25, 0.6466]], "relaxed_in": "r²SCAN+rVV10", "starting_structure": "a measured one from the Crystallography Open Database"}}, "ground_state": {"method": "r²SCAN+rVV10", "program": "dft", "energy_above_hull_meV_per_atom": 0, "magnetic_order": "none"}, "notes_on_the_results": {"notes": ["Where the edges lie is less sure than the gap, since other valleys may come close.", "In HSE06, by the DFT code, at the same positions and without spin–orbit coupling, the layer's gap is 0.85 eV, direct or nearly so. The crystal's gap in HSE06 is 0.65 eV.", "In the DFT code's r²SCAN+rVV10, the layer's gap is 0.53 eV with spin–orbit coupling and 0.53 eV without.", "The remaining notes are on the crystal's structure and ground state.", "In r²SCAN+rVV10, a gap as narrow as this crystal's is often half the real one, or less."]}, "run_times": {"this_property": ["r²SCAN+rVV10 single point, 8 runs (12 atoms, 135 k-points): 13 to 26 s each on 16 vCPUs (AMD EPYC), summing to 2.9 min.", "r²SCAN+rVV10 single point, 4 runs (6 atoms): from 14 s to 15 s (both of those: 45 k-points, cell with vacuum) on 4 vCPUs (AMD EPYC), summing to 57 s.", "r²SCAN+rVV10 relaxation in a fixed cell, 6 runs (6 atoms, 45 k-points, cell with vacuum, 4 steps): 8 to 9 s each on 16 vCPUs (AMD EPYC), summing to 49 s.", "r²SCAN+rVV10 single point with band energies, 4 runs (6 atoms, 45 k-points, cell with vacuum): from 9 s (bands at 41 k-points) to 15 s (bands at 88 k-points) on 16 vCPUs (AMD EPYC), summing to 46 s.", "HSE06 single point with band energies, 4 runs: from 22 s (6 atoms, 30 k-points, bands at 5 k-points) to 59 s (12 atoms, 40 k-points, bands at 6 k-points) on 32 vCPUs (AMD EPYC), summing to 2.9 min.", "r²SCAN+rVV10+SOC single point with band energies (6 atoms, 30 k-points, bands at 18 k-points): 23 s on 16 vCPUs (AMD EPYC).", "Together these used 2.9 vCPU-hours."]}}